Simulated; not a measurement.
{"formula": "Fr2ThF6", "space_group": "P-62m", "property": "band gap", "method": {"name": "HSE06, without phonons or spin–orbit coupling, but for the values that name the coupling", "program": "dft"}, "notes": ["The change that spin–orbit coupling makes to the gap is from HSE06 made self-consistent with it.", "The remaining notes are on the crystal's structure and ground state.", "Nearly all the compounds of Fr from which the hull is built are copies of like elements' compounds, so a missing competing phase is likelier than usual."], "structure": {"cell": {"a": 7.355, "c": 3.897}, "sites": [["Fr", "2c", "1/3", "2/3", 0], ["Th", "1b", 0, 0, 0.5], ["F", "3f", 0.205, 0, 0], ["F", "3g", 0.6898, 0, 0.5]], "relaxed_in": "r²SCAN", "starting_structure": "a guess, made by putting other elements into another crystal's structure, with its cell estimated from like compounds, by learned potentials and a fit to DFT's volumes"}, "values": {"band_gap_eV": 8.1, "gap_type": "indirect", "valence_top_at": "M", "conduction_bottom_at": "Γ", "least_direct_gap_eV": 8.21, "least_direct_gap_at": "Γ", "band_gap_with_spin_orbit_eV": 7.82, "gap_type_with_spin_orbit": "direct, or nearly so", "least_direct_gap_with_spin_orbit_eV": 7.82}, "ground_state": {"method": "r²SCAN", "program": "dft", "energy_above_hull_meV_per_atom": 0, "band_gap_eV": 6.74, "band_gap_with_spin_orbit_eV": 6.65, "magnetic_order": "none"}, "notes_on_the_results": {"on_the_method": {"known_error": "In our tests on 19 halides to which it gave over 6 eV, HSE06 was 2 eV narrower than the measured gap on average."}}, "run_times": {"this_property": ["HSE06 single point with band energies, 2 runs (9 atoms, 45 k-points): 8 s (bands at 1 k-point) and 13 s (bands at 5 k-points) on 16 vCPUs (AMD EPYC).", "HSE06+SOC single point with band energies (9 atoms, 45 k-points, bands at 1 k-point): 5.3 min on 32 vCPUs (Intel Xeon).", "Together these used 2.9 vCPU-hours."]}}